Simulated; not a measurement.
{"formula": "Tl3AsO4", "space_group": "P6_3", "property": "Raman spectrum", "method": {"name": "harmonic modes at Γ, from force constants, Born charges and Raman tensors by perturbation theory in r²SCAN, with Placzek's formula for a powder's areas at 532 nm and 300 K, off resonance", "program": "The DFT code, with our own scripts for the modes, their symmetries and their areas", "known_error": "In our tests on 40 insulators, half of 110 measured Raman lines were met within 1.4%, and nine in ten within 7%; the line of largest area was the one that is measured strongest in 8 of 10 crystals (whose spectra we took from memory), and no efficiency was set against a measured one."}, "notes": ["Strongest means of largest area. Widths aren't calculated, and a narrow line may stand taller.", "Only a few kinds of bond are examined in naming a mode's motion, so it may also stretch others.", "The vibrations are calculated without spin–orbit coupling, which can shift them with such heavy atoms.", "Stability away from Γ wasn't calculated.", "The remaining notes are on the crystal's structure and ground state.", "The gap in r²SCAN is typically 20 to 30% too narrow, by our tests."], "structure": {"cell": {"a": 8.737, "c": 5.206}, "sites": [["Tl", "6c", 0.089, 0.3623, 0], ["As", "2b", "1/3", "2/3", 0.4849], ["O", "2b", "1/3", "2/3", 0.1552], ["O", "6c", 0.1249, 0.5253, 0.5853]], "relaxed_in": "r²SCAN", "starting_structure": "a calculated one from the Materials Project"}, "values": {"lines_allowed_by_symmetry": 22, "strongest_line_cm-1": 81, "strongest_line_percent_of_area": 28, "strongest_line_efficiency_1e-9_per_cm_per_sr": 330, "total_efficiency_1e-9_per_cm_per_sr": 1200, "lines": [{"frequency_cm-1": 35, "symmetry": "A", "area_percent_of_strongest": null, "kinetic_energy_and_motion": "Tl 81%"}, {"frequency_cm-1": 40, "symmetry": "E2", "area_percent_of_strongest": null, "kinetic_energy_and_motion": "Tl 89%"}, {"frequency_cm-1": 45, "symmetry": "E2", "area_percent_of_strongest": null, "kinetic_energy_and_motion": "Tl 94%"}, {"frequency_cm-1": 50, "symmetry": "E1", "area_percent_of_strongest": 26, "kinetic_energy_and_motion": "Tl 98%"}, {"frequency_cm-1": 53, "symmetry": "E1", "area_percent_of_strongest": 5, "kinetic_energy_and_motion": "Tl 98%"}, {"frequency_cm-1": 63, "symmetry": "E2", "area_percent_of_strongest": 21, "kinetic_energy_and_motion": "Tl 92%"}, {"frequency_cm-1": 81, "symmetry": "A", "area_percent_of_strongest": 100, "kinetic_energy_and_motion": "Tl 70%, O 21%"}, {"frequency_cm-1": 97, "symmetry": "A", "area_percent_of_strongest": 35, "kinetic_energy_and_motion": "Tl 63%, O 24%"}, {"frequency_cm-1": 108, "symmetry": "E2", "area_percent_of_strongest": 4, "kinetic_energy_and_motion": "O 46%, As 36%, Tl 17%; shifts AsO₄ groups"}, {"frequency_cm-1": 116, "symmetry": "E1", "area_percent_of_strongest": 14, "kinetic_energy_and_motion": "O 48%, As 36%, Tl 16%; shifts AsO₄ groups"}, {"frequency_cm-1": 168, "symmetry": "E2", "area_percent_of_strongest": 21, "kinetic_energy_and_motion": "O 84%; turns AsO₄ groups"}, {"frequency_cm-1": 173, "symmetry": "A", "area_percent_of_strongest": 17, "kinetic_energy_and_motion": "O 80%, As 16%; turns AsO₄ groups"}, {"frequency_cm-1": 187, "symmetry": "E1", "area_percent_of_strongest": 5, "kinetic_energy_and_motion": "O 82%; turns AsO₄ groups"}, {"frequency_cm-1": 321, "symmetry": "E2", "area_percent_of_strongest": 17, "kinetic_energy_and_motion": "O 97%; bends AsO₄ groups"}, {"frequency_cm-1": 333, "symmetry": "E1", "area_percent_of_strongest": 17, "kinetic_energy_and_motion": "O 98%; bends AsO₄ groups"}, {"frequency_cm-1": 364, "symmetry": "A", "area_percent_of_strongest": 7, "kinetic_energy_and_motion": "O 72%, As 28%; bends AsO₄ groups"}, {"frequency_cm-1": 390, "symmetry": "E2", "area_percent_of_strongest": 12, "kinetic_energy_and_motion": "O 82%, As 18%; bends AsO₄ groups"}, {"frequency_cm-1": 401, "symmetry": "E1", "area_percent_of_strongest": 2, "kinetic_energy_and_motion": "O 81%, As 18%; bends AsO₄ groups"}, {"frequency_cm-1": 730, "symmetry": "A", "area_percent_of_strongest": 5, "kinetic_energy_and_motion": "O 82%, As 18%; stretches As–O antisymmetrically"}, {"frequency_cm-1": 777, "symmetry": "E1", "area_percent_of_strongest": 13, "kinetic_energy_and_motion": "O 79%, As 21%; stretches As–O antisymmetrically"}, {"frequency_cm-1": 794, "symmetry": "A", "area_percent_of_strongest": 39, "kinetic_energy_and_motion": "O 98%; stretches As–O symmetrically"}, {"frequency_cm-1": 797, "symmetry": "E2", "area_percent_of_strongest": 3, "kinetic_energy_and_motion": "O 78%, As 22%; stretches As–O antisymmetrically"}], "optical_modes_by_where_symmetry_allows_them": {"Raman": "8E2", "Raman and infrared": "7A + 7E1", "neither Raman nor infrared": "8B"}, "mean_electronic_permittivity": 4.25}, "ground_state": {"method": "r²SCAN", "program": "dft", "energy_above_hull_meV_per_atom": 0, "magnetic_order": "none"}, "notes_on_the_results": {"notes": ["Its lines under 50 cm⁻¹ aren't counted among the strongest, in the shares or in the efficiencies. They lie close to the laser's own line, and their areas go nearly as the inverse square of an unsure frequency. As calculated, and in percent of the strongest line above 50 cm⁻¹, those areas are 22 at 35, 66 at 40 and 3 at 45 cm⁻¹.", "For the three strongest lines above 50 cm⁻¹, the sites with at least 15% of the kinetic energy are: Tl (70%) and O2 (19%) in the A line at 81 cm⁻¹; O2 (92%) in the A line at 794 cm⁻¹; Tl (63%) and O2 (20%) in the A line at 97 cm⁻¹. An element's sites are numbered in the structure's order.", "Polar modes are given at their transverse frequencies, with only the Raman area that is scattered within about 15 cm⁻¹ of those. Their longitudinal and oblique waves scatter at other frequencies, up to 811 cm⁻¹, and are left out of the lines, the total and the shares."]}, "run_times": {"this_property": ["r²SCAN DFPT Γ-point phonons, permittivity and Born charges with their ground state (16 atoms, 45 k-points, further k-points of its own for the field's response): 57 s on 16 vCPUs (AMD EPYC).", "r²SCAN DFPT Raman tensors and χ⁽²⁾ with their ground state (16 atoms, 12 k-points, 45-point k-mesh for the density and further k-points of its own for the field's response): 65 s on 16 vCPUs (AMD EPYC).", "Together these used 33 vCPU-minutes."]}}